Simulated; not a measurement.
{"material": "amorphous Y₀.₈Ga₀.₂O₁.₅ on monolayer MoS₂", "family": "amorphous insulators on monolayer channels", "design": {"channel": "MoS2", "host": "Y", "guest": "Ga", "share": 0.2, "nitrogen": 0}, "what": "one cell of amorphous Y₀.₈Ga₀.₂O₁.₅", "formula": "Ga8Y32O60", "method": "Quenched from the melt with the learned potential PET-MAD, which also gave the vibrations, and relaxed with its cell in r²SCAN (our DFT code). The gap with vibrations is from one snapshot, so its difference from the gap at rest is noisy. A gap is at Γ. It passes over one filled level for every 20 anions, and up to as many empty ones that are spread over fewer than ten atoms. The optical permittivity is from r²SCAN in VASP.", "check_against_measurements": {"summary": "This method failed its check, against 20 barriers for holes by photoemission on MoS₂ and WS₂ of one or more layers. A change of insulator was 1.31 eV off (root mean square), where 0.5 was allowed and predicting no change gives 1.28. The values were 1.0 eV off, and the worst, one each of TiO₂ and ZnO, 2.5 eV. Three changes of channel on silica were 0.95 eV off, against 0.57. Six conduction edges by internal photoemission were from 0.4 eV too low to 1.4 eV too high. These figures are from before hydrogen was tethered to the anions in the melt. The channel's gap, which the barrier for electrons subtracts, is unchecked, as are the density, the permittivity and the bonds.", "properties": {}}, "caveats": ["By our own rule, a cell is partly crystallised if its cations' strongest Bragg peak is over half a perfect crystal's. Glassy ones have 0.15 to 0.4 of it, and some lie between.", "The hybrid's gaps of these glasses can miss those of real films by about 2 eV either way. Silica's is 9.9 eV against a measured 8.9 (Afanas'ev and Stesmans, 2000)."], "quench_ps": 13.8, "partly_crystallised": false, "density_g_cm3": 4.979, "optical_permittivity_zz": 3.677, "gap_ev": {"r2scan": 3.904, "hse06": 4.893, "dielectric_dependent_pbe0": 5.825, "dielectric_dependent_pbe0_with_vibrations": 5.613}, "cations": {"Ga": {"anions_around": 4.125, "median_bond_angstrom": 1.854}, "Y": {"anions_around": 6.25, "median_bond_angstrom": 2.287}}, "largest_force_left_ev_angstrom": 0.054, "structure_from_learned_potential": {"lattice_angstrom": [[11.359, 0.0, 0.0], [0.0, 11.359, 0.0], [0.0, 0.0, 11.359]], "sites_fractional": [["Y", 0.9278, 0.2163, 0.8682], ["Y", 0.894, 0.5026, 0.8073], ["O", 0.2102, 0.9216, 0.3873], ["Ga", 0.4488, 0.8479, 0.6298], ["Ga", 0.7909, 0.9525, 0.0019], ["O", 0.4071, 0.9412, 0.2615], ["Y", 0.4387, 0.5837, 0.7051], ["Ga", 0.7064, 0.1867, 0.1743], ["O", 0.6734, 0.4728, 0.3463], ["O", 0.4909, 0.283, 0.3844], ["Y", 0.1521, 0.3238, 0.6733], ["O", 0.9591, 0.6561, 0.1954], ["Y", 0.5121, 0.9106, 0.1024], ["Y", 0.0706, 0.8002, 0.1297], ["O", 0.7899, 0.054, 0.1255], ["O", 0.9252, 0.9196, 0.2726], ["O", 0.7034, 0.0336, 0.3987], ["Y", 0.0749, 0.5814, 0.3353], ["O", 0.822, 0.2278, 0.2889], ["O", 0.6628, 0.8376, 0.2066], ["Y", 0.6984, 0.7638, 0.8438], ["Y", 0.8583, 0.1678, 0.4745], ["Y", 0.224, 0.0545, 0.6871], ["O", 0.0367, 0.1357, 0.7367], ["O", 0.724, 0.3109, 0.533], ["O", 0.2773, 0.2692, 0.054], ["O", 0.1542, 0.9646, 0.8587], ["O", 0.3765, 0.7252, 0.5568], ["Y", 0.9665, 0.1036, 0.1941], ["O", 0.1538, 0.7415, 0.9743], ["Y", 0.3543, 0.5958, 0.1265], ["O", 0.2123, 0.7066, 0.2202], ["Ga", 0.5988, 0.3808, 0.4507], ["O", 0.7383, 0.5689, 0.1383], ["Ga", 0.7666, 0.9038, 0.3114], ["Y", 0.3701, 0.3598, 0.8977], ["Y", 0.1693, 0.7128, 0.6023], ["Y", 0.1518, 0.585, 0.8613], ["O", 0.9782, 0.5389, 0.987], ["Y", 0.9736, 0.9493, 0.751], ["O", 0.7911, 0.5246, 0.6421], ["O", 0.5579, 0.7616, 0.7175], ["Y", 0.6501, 0.6578, 0.2921], ["Y", 0.1599, 0.2655, 0.3898], ["Y", 0.6286, 0.318, 0.7201], ["Y", 0.6967, 0.9424, 0.5796], ["O", 0.1423, 0.9981, 0.1456], ["O", 0.8861, 0.9998, 0.5653], ["O", 0.1928, 0.4144, 0.4997], ["O", 0.0245, 0.123, 0.3748], ["O", 0.4784, 0.4376, 0.0729], ["O", 0.8644, 0.0335, 0.8853], ["O", 0.036, 0.3914, 0.2443], ["O", 0.6333, 0.1, 0.6832], ["O", 0.3039, 0.1599, 0.2976], ["O", 0.4601, 0.6379, 0.2991], ["O", 0.2854, 0.46, 0.7483], ["Y", 0.8354, 0.4241, 0.2434], ["Ga", 0.8548, 0.4215, 0.5356], ["O", 0.1171, 0.8978, 0.6233], ["O", 0.3856, 0.0057, 0.9836], ["Y", 0.5189, 0.0631, 0.8377], ["O", 0.2149, 0.1822, 0.5521], ["O", 0.5072, 0.4561, 0.5653], ["O", 0.7441, 0.783, 0.4331], ["O", 0.5377, 0.4727, 0.8216], ["Y", 0.3004, 0.8376, 0.8995], ["Y", 0.5028, 0.0818, 0.3752], ["O", 0.532, 0.2455, 0.8722], ["O", 0.0468, 0.3794, 0.8367], ["O", 0.3858, 0.95, 0.7376], ["O", 0.7584, 0.5987, 0.9099], ["O", 0.0313, 0.2029, 0.0339], ["O", 0.8978, 0.5241, 0.4181], ["O", 0.2751, 0.2024, 0.8102], ["O", 0.2837, 0.6979, 0.769], ["O", 0.024, 0.6242, 0.7055], ["O", 0.2481, 0.4974, 0.9981], ["Y", 0.8653, 0.6836, 0.5566], ["Y", 0.0313, 0.93, 0.4455], ["O", 0.7801, 0.3436, 0.8306], ["O", 0.2938, 0.4318, 0.2616], ["O", 0.2285, 0.6321, 0.437], ["O", 0.0205, 0.7351, 0.4639], ["Y", 0.2099, 0.1064, 0.9773], ["O", 0.7449, 0.3198, 0.0926], ["Y", 0.6497, 0.4477, 0.987], ["Y", 0.3396, 0.7779, 0.3664], ["Y", 0.412, 0.2947, 0.191], ["Ga", 0.2558, 0.0113, 0.262], ["O", 0.6375, 0.9301, 0.941], ["O", 0.4313, 0.7519, 0.0326], ["O", 0.8126, 0.817, 0.7022], ["O", 0.8619, 0.8039, 0.0004], ["Ga", 0.8645, 0.6407, 0.0553], ["O", 0.5551, 0.1368, 0.1897], ["O", 0.5062, 0.9345, 0.5065], ["Y", 0.1067, 0.3841, 0.0642], ["Y", 0.3532, 0.4891, 0.4315], ["O", 0.9677, 0.3108, 0.5574]]}, "structure_after_r2scan": {"lattice_angstrom": [[11.131, 0.208, -0.008], [0.208, 11.321, -0.018], [-0.008, -0.018, 11.55]], "sites_fractional": [["Y", 0.9342, 0.2249, 0.8749], ["Y", 0.8907, 0.5079, 0.8067], ["O", 0.211, 0.9277, 0.3864], ["Ga", 0.4518, 0.845, 0.6286], ["Ga", 0.7951, 0.9554, 0.9946], ["O", 0.4094, 0.9387, 0.2605], ["Y", 0.4364, 0.5775, 0.6985], ["Ga", 0.7033, 0.1847, 0.1674], ["O", 0.668, 0.4657, 0.3444], ["O", 0.4821, 0.2872, 0.3797], ["Y", 0.1509, 0.3298, 0.6643], ["O", 0.9625, 0.656, 0.193], ["Y", 0.5169, 0.9087, 0.1021], ["Y", 0.0697, 0.7994, 0.1263], ["O", 0.7921, 0.0512, 0.1209], ["O", 0.9255, 0.9202, 0.2775], ["O", 0.6996, 0.0374, 0.4011], ["Y", 0.0706, 0.5828, 0.3391], ["O", 0.8144, 0.224, 0.2859], ["O", 0.6645, 0.835, 0.2129], ["Y", 0.6896, 0.767, 0.8439], ["Y", 0.8556, 0.1693, 0.4671], ["Y", 0.2285, 0.0521, 0.6869], ["O", 0.0491, 0.1407, 0.7443], ["O", 0.7242, 0.3122, 0.536], ["O", 0.2819, 0.263, 0.05], ["O", 0.154, 0.9565, 0.8595], ["O", 0.374, 0.7299, 0.555], ["Y", 0.9666, 0.1028, 0.1936], ["O", 0.1779, 0.7278, 0.9884], ["Y", 0.3481, 0.6053, 0.1176], ["O", 0.2118, 0.713, 0.226], ["Ga", 0.5965, 0.3756, 0.4498], ["O", 0.7395, 0.5676, 0.1409], ["Ga", 0.7656, 0.9024, 0.3173], ["Y", 0.3735, 0.3578, 0.8987], ["Y", 0.1689, 0.7101, 0.6027], ["Y", 0.1514, 0.5806, 0.862], ["O", 0.9807, 0.5356, 0.9872], ["Y", 0.9748, 0.9536, 0.7501], ["O", 0.7912, 0.5266, 0.6415], ["O", 0.555, 0.7463, 0.716], ["Y", 0.6524, 0.6553, 0.2949], ["Y", 0.1518, 0.2641, 0.3941], ["Y", 0.6308, 0.3117, 0.7242], ["Y", 0.6943, 0.9559, 0.5835], ["O", 0.1421, 0.9957, 0.1416], ["O", 0.8866, 0.0091, 0.5691], ["O", 0.191, 0.4183, 0.4945], ["O", 0.0237, 0.1203, 0.3726], ["O", 0.4773, 0.4377, 0.0724], ["O", 0.8708, 0.0415, 0.8864], ["O", 0.0306, 0.3859, 0.2555], ["O", 0.6228, 0.1104, 0.689], ["O", 0.298, 0.1613, 0.2927], ["O", 0.459, 0.6336, 0.294], ["O", 0.2829, 0.4531, 0.7485], ["Y", 0.8314, 0.4184, 0.2417], ["Ga", 0.8531, 0.4256, 0.5313], ["O", 0.1203, 0.8989, 0.6223], ["O", 0.383, 0.9989, 0.9872], ["Y", 0.5015, 0.0759, 0.8433], ["O", 0.221, 0.1825, 0.5548], ["O", 0.4998, 0.4551, 0.5579], ["O", 0.7409, 0.7881, 0.4388], ["O", 0.5348, 0.4682, 0.8182], ["Y", 0.3087, 0.8306, 0.8971], ["Y", 0.4954, 0.082, 0.3728], ["O", 0.5484, 0.2506, 0.8901], ["O", 0.0448, 0.3828, 0.8224], ["O", 0.3906, 0.9417, 0.7424], ["O", 0.7542, 0.6037, 0.9155], ["O", 0.0349, 0.2111, 0.0404], ["O", 0.8881, 0.5317, 0.4169], ["O", 0.3104, 0.1807, 0.8162], ["O", 0.2804, 0.6921, 0.7676], ["O", 0.0196, 0.6306, 0.7086], ["O", 0.2508, 0.4912, 0.9954], ["Y", 0.8606, 0.6886, 0.5629], ["Y", 0.0314, 0.9298, 0.4472], ["O", 0.7823, 0.3483, 0.8314], ["O", 0.2765, 0.435, 0.2468], ["O", 0.2305, 0.6316, 0.4361], ["O", 0.0173, 0.7356, 0.4692], ["Y", 0.209, 0.1019, 0.975], ["O", 0.7468, 0.3168, 0.0898], ["Y", 0.648, 0.4449, 0.9835], ["Y", 0.339, 0.7761, 0.3668], ["Y", 0.4115, 0.2956, 0.1855], ["Ga", 0.254, 0.0111, 0.2591], ["O", 0.6379, 0.9341, 0.9399], ["O", 0.4456, 0.7487, 0.0279], ["O", 0.8058, 0.8275, 0.7054], ["O", 0.8708, 0.8049, 0.0026], ["Ga", 0.8639, 0.6396, 0.0567], ["O", 0.5518, 0.1348, 0.1893], ["O", 0.5035, 0.9427, 0.5131], ["Y", 0.1194, 0.3865, 0.0852], ["Y", 0.353, 0.4833, 0.4163], ["O", 0.9722, 0.3111, 0.5419]]}, "run_times": ["r²SCAN and HSE06 on the channel in our DFT code, 2 runs (3 to 12 atoms): 8 to 30 s each on 16 vCPUs (AMD EPYC, Intel Xeon).", "melt, quench and vibrations of the glass with PET-MAD, 6 runs (100 atoms): 1,269 to 1,953 s each on 4 vCPUs (AMD EPYC).", "r²SCAN relaxation of the glass in our DFT code, 6 runs (100 atoms): 99 to 642 s each on 16 vCPUs (AMD EPYC, Intel Xeon).", "levels of the glass in our DFT code, once with HSE06 and twice with dielectric-dependent PBE0, 6 runs (100 atoms): 203 to 307 s each on 16 vCPUs (AMD EPYC).", "melt and quench of the film with PET-MAD, 16 runs (127 atoms): 789 to 1,970 s each on 4 vCPUs (AMD EPYC, Intel Xeon).", "relaxation of the sheet on the film with PET-MAD and D3, 16 runs (163 atoms): 282 to 699 s each on 4 vCPUs (AMD EPYC, Intel Xeon).", "r²SCAN+rVV10 relaxation of the stack in our DFT code, 16 runs (163 atoms): 71 to 140 s each on 16 vCPUs (AMD EPYC)."]}